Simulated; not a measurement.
{"title": "HF breaking the Si–O back bond of (*O)₃SiF, with NH₃ as the proton's relay, on α-quartz SiO₂(10-10) with 7.6 vicinal silanols per nm²", "sort": "cleavage of a back bond", "process": "chemical etching, by neutral molecules or atoms in a vacuum, with no ions, light or solvent", "equation": "(*O)₃SiF + HF(g) + NH₃(g) → (*O)₂SiF₂ + *OH + NH₃(g)", "notation": "A star marks an atom that is bound to the rest of the solid, a dot a dangling bond, and (g) one molecule or atom in the gas.", "surface": "α-quartz SiO₂(10-10) with 7.6 vicinal silanols per nm². On the reacting Si atom, F took the place of OH.", "molecules": ["HF, hydrogen fluoride", "NH₃, ammonia"], "series": [{"series": "A molecule breaks one of a surface atom's bonds (the etchant: HF; the surface: α-quartz SiO₂(10-10) with 7.6 vicinal silanols per nm²; the site: 1; the bond: to *O (a back bond); the atom's end groups: F; the atom's bonds to the solid: 3)", "what_changes": "the proton's relay", "here": "NH₃"}, {"series": "A molecule breaks one of a surface atom's bonds (the etchant: HF; the proton's relay: NH₃; the surface: α-quartz SiO₂(10-10) with 7.6 vicinal silanols per nm²; the site: 1; the bond: to *O (a back bond); the atom's bonds to the solid: 3)", "what_changes": "the atom's end groups", "here": "F"}, {"series": "A molecule breaks one of a surface atom's bonds (the etchant: HF; the proton's relay: NH₃; the atom's end groups: F; the atom's bonds to the solid: 3; the kind of bond: one to the solid)", "what_changes": "the surface and its site, and where an atom has unlike bonds the one that breaks", "here": "α-quartz SiO₂(10-10) with 7.6 vicinal silanols per nm²; site 1; (*O)₃SiF; bond to *O (a back bond)"}, {"series": "A molecule breaks one of a surface atom's bonds (the etchant: HF; the proton's relay: NH₃; the surface: α-quartz SiO₂(10-10) with 7.6 vicinal silanols per nm²; the site: 1; the atom's end groups at first: F; the kind of bond: one to the solid; the earlier steps' gas: HF)", "what_changes": "the number of earlier steps on that atom", "here": "0, (*O)₃SiF, bond to *O (a back bond)"}], "method": {"slab": "The slab was cut from the bulk crystal, with six planes of Si. Its lowest layers are held at the bulk's places, and their cut bonds are capped with OH. Its top was annealed with the learned potential PET-MAD-S 1.6, and r²SCAN+rVV10 then chose among several forms. For this record DFT relaxed all but the 50 held atoms of the slab's 119 (Si₃₀H₁₉O₆₉F), in a periodic cell of 11.12 by 11.80 Å at 85° (1.31 nm²) that is 25 Å high. The cell's sides and the held atoms' places were set beforehand, with our DFT code, another plane-wave PAW code.", "dft": "Plane-wave PAW DFT in VASP 6.6.1, with a cutoff of 500 eV, the Γ point alone, Gaussian smearing of 0.01 eV and a dipole correction. Each gas is one molecule in a box, at the same cutoff. The PAW datasets are VASP's F_GW_new, H_GW, N_GW_new, O_GW_new and Si, whose projectors are applied in real space on slabs. Structures were converged on r²SCAN+rVV10's own forces, to 0.03 eV/Å unless a doubt says otherwise, by our optimiser, in which a learned potential only chooses the next point. Each energy is then a single point from a fresh start, with its total moment held at a whole number. Where a closed shell on a slab had orbitals that polarise easily, or a narrow gap, a start with opposed moments was tried too, and a triplet if that won, if the gap was narrow or, in r²SCAN+rVV10, if one atom had filled and empty levels close together. A molecule with a small gap was tried at other total moments. Other methods began from r²SCAN+rVV10's moments, and on a slab kept an open shell's total. The lowest state is given, and that search can miss a lower one. The values in HSE06-D3(BJ), rev-vdW-DF2 and RPBE are such single points on r²SCAN+rVV10's structures, and not those methods' own minima or saddles. RPBE has no dispersion term, so can put a state that dispersion binds, as it does a large adsorbed molecule, far too high. Short launches in RPBE start each run, seed its spins, and print the charges of r²SCAN+rVV10's orbitals, which they then hold still. Their energies and forces, of which VASP can warn, aren't used. HSE06's exact exchange is on VASP's coarser grid (PRECFOCK = Fast), which by an estimate puts about 1% of such cases off by 0.02 to 0.05 eV, or over 10% of a small value.", "search": "Paths were searched with the potential PET-MAD (PET-MAD-S 1.6, learned from r²SCAN without spin), with D3(BJ) added. From 3 choices of reacting atoms it relaxed 195 poses with the bonds half made, tried to climb from 24 of them to saddles, and drove the bonds from 16 other starts, and found 26 paths, repeats included. 5 of the lowest paths were then tried in DFT. The record gives one that runs downhill from the gas if there is one, and otherwise the lowest, preferring those without side reactions. Each saddle has a negative curvature in DFT, and was followed down on both sides. A lower path, or another reaction altogether, may exist. Any barrier between the gas and the path's start wasn't searched for in DFT. Beside those counts, a second search from 32 new starts, with another learned potential, offered DFT two further paths. The path that is given came from it. The lowest product was also sought by a second search, from new starts. Adsorbed forms were then sought again, by 236 relaxations on PET-MAD, this time also keeping those in which a proton passes to a base. DFT relaxed 1 of the new forms, which gave the adsorbed complex.", "clusters": "A value “on a cluster” is the slab's in HSE06-D3(BJ), plus the named method's less HSE06-D3(BJ)'s on H9F2NO3Si2, which is cut from each structure around the reacting atoms, with H on its 5 cut bonds. A gas is its own cluster. Those runs are PySCF's, all-electron and scalar-relativistic (X2C), with density fitting and no counterpoise correction. The functionals are in x2c-TZVPPall with added diffuse functions, and the VV10 and rVV10 terms are evaluated on densities that were converged without them. CCSD(T) is on restricted Hartree–Fock orbitals in x2c-TZVPPall, with a frozen core, and without the empty natural orbitals that MP2 and HSE06 hardly fill. MP2 adds those orbitals and the step to x2c-QZVPPall with diffuse functions, without extrapolating. Whatever the cluster leaves out, such as most of a molecule's binding by dispersion, stays the hybrid's. As a test of the cut, the change from r²SCAN+rVV10 to HSE06-D3(BJ) in the barrier differs by 0.08 eV between cluster and slab, or 4% of that value. In six steps of deposition, ωB97M-V's values on a cluster lay a mean 0.07 eV (6%) from its values on the whole slab in our DFT code, mostly binding more, and 0.19 eV (25%) for one adsorption.", "zero_point_terms": "They are harmonic, from the vibrations of 12 atoms at and around the reacting bonds, with all the others held. DFT's are from central differences of 0.03 Å, which soften the turning of an X–H, so that a free H₂'s or HF's reads up to about 200i cm⁻¹. "}, "known_errors": ["Where 17 saddles from the same search were set against experiments, mostly for small molecules on silicon and metals, r²SCAN+rVV10's energy from the gas was off by 0.38 eV on average (70% of their mean size), and too low in 16. Against seven measured activation energies of eliminations from silanes, halodisilanes and germanes in the gas, r²SCAN+rVV10 with zero-point terms was off by 0.18 eV on average (8%), and missed our mark on the changes between like reactions (0.28 eV off, or about 100% of their mean size). On those molecules ωB97M-V (7%) and CCSD(T) (5%) met our marks. The highest step of one atom's removal didn't predict the measured activation energies of eight whole etches of Si and SiO₂, and missed our mark. Three of those, all by halogens or their atoms, had a stage for which no path to a stable product was found, and the other five were off by 0.8 eV on average (about 80%). These checks, and any counts of repeated searches, are from calculations in our DFT code, another code. The quickest 26 of 28 steps that were searched afresh in both codes had the same sort of outcome, though in one a search found only a part of the path. Their r²SCAN+rVV10 barriers and other energies differed by a mean 0.018 eV (under 2%), and by at most 0.05 eV but for two reaction energies (0.13 and 0.28 eV), whose searches probably found different products. The other 2 weren't compared.", "In a random 44 steps with a whole barrier, a harder search from another seed moved that by a mean 0.04 eV (3%), and lowered no highest saddle by over 0.05 eV, but in two it found only a barrier 0.3 or 0.5 eV (5 or 48%) higher. Of eight with a partial or stray path, it lowered one by 1.05 eV (75% of those barriers' mean). Of 11 with no barrier, it gave a saddle in one. ", "Energies are electronic ones, extrapolated to no smearing, with no zero-point, thermal or entropy terms and no spin–orbit coupling. They hold for this slab and coverage, and the slab's size wasn't varied for this case.", "A lower adsorbed form may still lie nearby. "], "doubts": ["Some of these results are doubtful; see the notes after them."], "reacting_bonds": {"mechanism_searched": "The reacting Si atom gains F, and the O atom from which it parts gains H. The proton goes by way of NH₃, which takes it and gives up one of its own.", "site_and_mechanism": "by a relay", "bonds_to_form": ["Si71–F120", "N122–H121", "O65–H123"], "bonds_to_break": ["F120–H121", "N122–H123", "Si71–O65"]}, "outcome": "Two saddles were found on the path. The step's largest rise is from the adsorbed complex to the products apart.", "values": [{"quantity": "barrier", "definition": "The energy of saddle 2 less that of the adsorbed complex. It's the path's largest rise from a minimum to a later saddle. The path itself starts 0.68 eV above the latter, and no barrier between those two was calculated.", "eV": {"r²SCAN+rVV10": 1.75, "CCSD(T) on a cluster": 1.88, "HSE06-D3(BJ)": 1.95, "rev-vdW-DF2": 1.89, "RPBE": 2.18, "ωB97M-V on a cluster": 1.86}, "agreement": "The slab's 3 methods with dispersion span 0.20 eV, or 11% of r²SCAN+rVV10's value.", "zero_point_term_to_add_eV": {"r²SCAN+rVV10": -0.06}}, {"quantity": "saddle's energy from the gas", "definition": "The energy of saddle 2 less that of the reactants apart. It's negative where the saddle lies below the gas's level.", "eV": {"r²SCAN+rVV10": -0.35, "CCSD(T) on a cluster": 0.08, "HSE06-D3(BJ)": -0.03, "rev-vdW-DF2": -0.16, "RPBE": 0.92, "ωB97M-V on a cluster": -0.05}, "agreement": "The slab's 3 methods with dispersion agree on the sign, and span 0.32 eV, or 91% of r²SCAN+rVV10's value. RPBE, without dispersion, has the opposite sign to r²SCAN+rVV10. CCSD(T) on a cluster has the opposite sign to r²SCAN+rVV10.", "zero_point_term_to_add_eV": {"r²SCAN+rVV10": 0.18}}, {"quantity": "reverse barrier", "definition": "The energy of saddle 1 less that of intermediate 2. It's the largest such rise on the way back from the path's end. Each method takes its own largest such value, among the sound states that it calculated, so in CCSD(T) on a cluster, HSE06-D3(BJ), RPBE and ωB97M-V on a cluster it's from the path's end to saddle 2.", "eV": {"r²SCAN+rVV10": 0.08, "CCSD(T) on a cluster": 0.15, "HSE06-D3(BJ)": 0.09, "rev-vdW-DF2": 0.09, "RPBE": 0.17, "ωB97M-V on a cluster": 0.1}, "agreement": "The slab's 3 methods with dispersion span 0.01 eV.", "zero_point_term_to_add_eV": {"r²SCAN+rVV10": -0.02}}, {"quantity": "largest rise", "definition": "Each method's own largest rise from one state to a later one, between the reactants and the products, among the states that it calculated. In r²SCAN+rVV10 it's from the adsorbed complex to the products apart. In r²SCAN+rVV10 its surface after the step lies 0.44 eV above the lowest product found, so a better way to the gas may need up to that much less.", "eV": {"r²SCAN+rVV10": 2.12, "CCSD(T) on a cluster": 2.03, "HSE06-D3(BJ)": 2.21, "rev-vdW-DF2": 2.26, "RPBE": 2.18, "ωB97M-V on a cluster": 2.08}, "agreement": "The slab's 3 methods with dispersion span 0.14 eV, or 7% of r²SCAN+rVV10's value.", "zero_point_term_to_add_eV": {"r²SCAN+rVV10": -0.14}}, {"quantity": "adsorption energy", "definition": "The energy of the adsorbed complex less that of the reactants apart. It's negative where the gas binds, and includes a proton's move to a base. Only places near the reacting sites were searched.", "eV": {"r²SCAN+rVV10": -2.1, "CCSD(T) on a cluster": -1.81, "HSE06-D3(BJ)": -1.98, "rev-vdW-DF2": -2.05, "RPBE": -1.26, "ωB97M-V on a cluster": -1.91}, "agreement": "The slab's 3 methods with dispersion agree on the sign, and span 0.12 eV, or 6% of r²SCAN+rVV10's value. RPBE, without dispersion, has the same sign as r²SCAN+rVV10.", "zero_point_term_to_add_eV": {"r²SCAN+rVV10": 0.24}}, {"quantity": "reaction energy", "definition": "The energy of the products apart less that of the reactants apart. It's negative where the step releases energy. The surface after was relaxed from this path's end, and may not be in its lowest form.", "eV": {"r²SCAN+rVV10": 0.02, "CCSD(T) on a cluster": 0.23, "HSE06-D3(BJ)": 0.23, "rev-vdW-DF2": 0.21, "RPBE": 0.77, "ωB97M-V on a cluster": 0.17}, "agreement": "The slab's 3 methods with dispersion agree on the sign, and span 0.21 eV.", "zero_point_term_to_add_eV": {"r²SCAN+rVV10": 0.1}}, {"quantity": "reaction energy to the lowest product found", "definition": "The same equation's energy, to the lowest product of a separate search over sites and conformers, which a learned potential proposed and DFT relaxed. No path to that product was calculated. This case's series take this value. Its route or site: by a relay. In it O56 is bonded to H123 and Si46; Si71 is bonded to F119, F120, O77 and O65; F120 is bonded to Si71; H123 is bonded to O56.", "eV": {"r²SCAN+rVV10": -0.42, "HSE06-D3(BJ)": -0.27, "rev-vdW-DF2": -0.3, "RPBE": -0.09}, "agreement": "The slab's 3 methods with dispersion agree on the sign, and span 0.15 eV, or 36% of r²SCAN+rVV10's value. RPBE, without dispersion, has the same sign as r²SCAN+rVV10."}, {"quantity": "reaction energy before anything leaves", "definition": "The energy of the path's end less that of the reactants apart.", "eV": {"r²SCAN+rVV10": -0.43, "CCSD(T) on a cluster": -0.08, "HSE06-D3(BJ)": -0.13, "rev-vdW-DF2": -0.16, "RPBE": 0.75, "ωB97M-V on a cluster": -0.16}, "agreement": "The slab's 3 methods with dispersion agree on the sign, and span 0.30 eV, or 70% of r²SCAN+rVV10's value. RPBE, without dispersion, has the opposite sign to r²SCAN+rVV10.", "zero_point_term_to_add_eV": {"r²SCAN+rVV10": 0.2}}, {"quantity": "desorption energy of what leaves", "definition": "The energy of the products apart less that of the path's end. It includes the surface's relaxation afterwards, and no barrier to it was searched for. In r²SCAN+rVV10 its surface after the step lies 0.44 eV above the lowest product found, so a better way to the gas may need up to that much less.", "eV": {"r²SCAN+rVV10": 0.45, "CCSD(T) on a cluster": 0.3, "HSE06-D3(BJ)": 0.36, "rev-vdW-DF2": 0.37, "RPBE": 0.01, "ωB97M-V on a cluster": 0.33}, "agreement": "The slab's 3 methods with dispersion agree on the sign, and span 0.09 eV, or 20% of r²SCAN+rVV10's value.", "zero_point_term_to_add_eV": {"r²SCAN+rVV10": -0.1}}], "rate_constants": {"about": "log₁₀ of rates in s⁻¹ over one saddle at one site, by harmonic transition-state theory. Each takes its method's energies, and r²SCAN+rVV10's quantum vibrations of the atoms that the zero-point terms cover, with those under 50 cm⁻¹ raised to that. The spread is that of the methods with dispersion. It isn't the whole error, since tunnelling, other paths, anharmonic motion and the other atoms' entropy are left out. None is given where a barrier is too low for the theory, or from a molecule that the method binds by under 3kT. They haven't been checked against measurements, and aren't rates of growth or etching.", "tables": [{"of": "Backwards from intermediate 2 over saddle 1. The molecule can desorb instead, so this doesn't rank gases by how readily they react. In CCSD(T) on a cluster, RPBE and ωB97M-V on a cluster another of the path's rises is larger, so there the step can be slower than this.", "rates": [{"celsius": 25, "log10_per_second": {"r²SCAN+rVV10": 11.6, "CCSD(T) on a cluster": 11.5, "HSE06-D3(BJ)": 11.8, "rev-vdW-DF2": 11.4, "RPBE": 11.1, "ωB97M-V on a cluster": 11.8}, "spread_in_decades": 0.4}, {"celsius": 250, "log10_per_second": {"r²SCAN+rVV10": 12.1, "CCSD(T) on a cluster": 12.0, "HSE06-D3(BJ)": null, "rev-vdW-DF2": 12.0, "RPBE": 11.8, "ωB97M-V on a cluster": null}}, {"celsius": 600, "log10_per_second": {"r²SCAN+rVV10": 12.3, "CCSD(T) on a cluster": 12.3, "HSE06-D3(BJ)": null, "rev-vdW-DF2": 12.3, "RPBE": 12.1, "ωB97M-V on a cluster": null}}]}]}, "notes": ["In the adsorbed complex a proton is already shared or has passed to a base, and no other bond has changed. That is the lowest state found before the highest saddle.", "The search met a form of the surface 0.05 eV below the one that it began from, and energies count from the lower. A state that doesn't share that form may be too high by about as much.", "Where two minima follow each other on the path, the saddle between them wasn't located. They can differ in conformation or in bonding."], "states": {"about": "All of these are r²SCAN+rVV10's, unless a key names another method. An atom's number is its place in the cell, and a bonded neighbour is any atom within about 1.3 times the sum of the covalent radii, which at a saddle can be a mere contact. Energies count from the surface before the step, with any arriving gas far away. An imaginary wavenumber is from DFT's curvature along a direction that the optimiser's model gave, so its size is roughly a lower limit. Stiff vibrations are the harmonic ones above 1300 cm⁻¹, of the atoms around the reacting bonds alone. A slab's gap and edges are those of the whole thin slab at its k-points, surface states and underside included, so they aren't the material's own. Where a molecule has no bound empty level, its LUMO is a state of its box. The dipole is the whole cell's, and is positive where its positive end is on top. Bader's charges are from VASP's smooth valence density, in basins that critic2 found, and in tests lay up to 0.23 e from those of our DFT code (about 6% of Si's, and 10% of H's). ", "in_order": [{"state": "the surface before the step", "is": "a minimum", "lengths_Å": {"Si71–O65": 1.61}, "bonded_neighbours_Å": {"O65": "Si71 1.61, Si70 1.62", "Si71": "F119 1.59, O77 1.60, O56 1.61, O65 1.61"}, "bader_charges_e": {"O65": -1.62, "Si71": 3.26}, "gap_eV": {"r²SCAN+rVV10": 6.22, "HSE06-D3(BJ)": 7.34}, "band_edges_from_the_vacuum_eV": {"r²SCAN+rVV10": {"highest_filled": -8.17, "lowest_empty": -1.95}, "HSE06-D3(BJ)": {"highest_filled": -9.11, "lowest_empty": -1.77}}, "dipole_e_Å": -0.17, "angles_deg": {"Si71–O65–Si70": 141}}, {"state": "the first arriving gas", "is": "a molecule of HF", "lengths_Å": {"F120–H121": 0.92}, "stiff_vibrations_per_cm": [4055], "bonded_neighbours_Å": {"F120": "H121 0.92", "H121": "F120 0.92"}, "bader_charges_e": {"F120": -0.77, "H121": 0.77}, "homo_lumo_gap_eV": {"r²SCAN+rVV10": 9.72, "HSE06-D3(BJ)": 10.73}}, {"state": "the second arriving gas", "is": "a molecule of NH₃", "lengths_Å": {"N122–H123": 1.01}, "stiff_vibrations_per_cm": [1663, 1665, 3449, 3570, 3574], "bonded_neighbours_Å": {"N122": "H124 1.01, H123 1.01, H125 1.01", "H123": "N122 1.01"}, "bader_charges_e": {"N122": -1.23, "H123": 0.41}, "homo_lumo_gap_eV": {"r²SCAN+rVV10": 6.21, "HSE06-D3(BJ)": 6.75}}, {"state": "the adsorbed complex", "is": "a minimum off the path, the lowest that was found before the step's heavy atoms react, which may lie at another site", "energy_eV": -2.1, "lengths_Å": {"N122–H121": 1.09, "F120–H121": 1.45, "N122–H123": 1.04, "F120–H110": 1.48, "F120–H116": 1.49}, "bonded_neighbours_Å": {"H110": "O105 1.01", "H116": "O112 1.01", "F120": "none", "H121": "N122 1.09", "N122": "H125 1.01, H124 1.03, H123 1.04, H121 1.09", "H123": "N122 1.04"}, "bader_charges_e": {"H110": 0.72, "H116": 0.71, "F120": -0.79, "H121": 0.61, "N122": -1.35, "H123": 0.56, "sum over the atoms from the gas": 0.05}, "gap_eV": {"r²SCAN+rVV10": 6.39, "HSE06-D3(BJ)": 7.48}, "dipole_e_Å": 0.3}, {"state": "the path's start", "is": "a minimum", "energy_eV": -1.42, "lengths_Å": {"Si71–F120": 4.06, "N122–H121": 1.38, "O65–H123": 4.23, "F120–H121": 1.07, "N122–H123": 1.01, "Si71–O65": 1.61}}, {"state": "saddle 1", "is": "a saddle", "energy_eV": -1.01, "lengths_Å": {"Si71–F120": 2.16, "N122–H121": 1.08, "O65–H123": 4.57, "F120–H121": 1.49, "N122–H123": 1.02, "Si71–O65": 1.66}, "angles_deg": {"H121–F120–Si71": 103, "O65–Si71–F120": 167, "F120–H121–N122": 167, "H123–N122–H121": 109, "N122–H123–O65": 106, "Si71–O65–H123": 45}, "bonded_neighbours_Å": {"O65": "Si70 1.61, Si71 1.66", "Si71": "F119 1.61, F120 2.16, O56 1.62, O77 1.62, O65 1.66", "F120": "Si71 2.16", "H121": "N122 1.08", "N122": "H125 1.01, H123 1.02, H124 1.05, H121 1.08", "H123": "N122 1.02"}, "bader_charges_e": {"O65": -1.61, "Si71": 3.27, "F120": -0.81, "H121": 0.6, "N122": -1.33, "H123": 0.51}, "gap_eV": {"r²SCAN+rVV10": 6.14, "HSE06-D3(BJ)": 7.06}, "dipole_e_Å": 0.59}, {"state": "intermediate 1", "is": "a minimum", "energy_eV": -1.04, "lengths_Å": {"Si71–F120": 1.87, "N122–H121": 1.05, "O65–H123": 4.52, "F120–H121": 1.67, "N122–H123": 1.02, "Si71–O65": 1.69}}, {"state": "intermediate 2", "is": "a minimum", "energy_eV": -1.09, "lengths_Å": {"Si71–F120": 1.71, "N122–H121": 1.01, "O65–H123": 3.03, "F120–H121": 4.93, "N122–H123": 1.05, "Si71–O65": 1.7}, "bonded_neighbours_Å": {"O65": "Si70 1.60, Si71 1.70", "Si71": "O77 1.65, O56 1.68, O65 1.70, F120 1.71, F119 1.71", "F120": "Si71 1.71", "H121": "N122 1.01", "N122": "H121 1.01, H124 1.03, H123 1.05, H125 1.05", "H123": "N122 1.05"}, "bader_charges_e": {"O65": -1.6, "Si71": 3.28, "F120": -0.85, "H121": 0.51, "N122": -1.36, "H123": 0.59}, "gap_eV": {"r²SCAN+rVV10": 5.97, "HSE06-D3(BJ)": 6.92}, "dipole_e_Å": 0.58}, {"state": "saddle 2", "is": "a saddle", "energy_eV": -0.35, "lengths_Å": {"Si71–F120": 1.63, "N122–H121": 1.01, "O65–H123": 1.07, "F120–H121": 4.37, "N122–H123": 1.56, "Si71–O65": 2.28}, "angles_deg": {"H121–F120–Si71": 54, "O65–Si71–F120": 161, "F120–H121–N122": 73, "H123–N122–H121": 109, "N122–H123–O65": 172, "Si71–O65–H123": 88}, "stiff_vibrations_per_cm": [1508, 1636, 1672, 2080, 3430, 3544, 3572], "bonded_neighbours_Å": {"O65": "H123 1.07, Si70 1.64, Si71 2.28", "Si71": "F119 1.60, F120 1.63, O77 1.61, O56 1.62, O65 2.28", "F120": "Si71 1.63", "H121": "N122 1.01", "N122": "H124 1.01, H121 1.01, H125 1.02", "H123": "O65 1.07"}, "bader_charges_e": {"O65": -1.5, "Si71": 3.26, "F120": -0.86, "H121": 0.45, "N122": -1.29, "H123": 0.64}, "gap_eV": {"r²SCAN+rVV10": 6.15, "HSE06-D3(BJ)": 7.27}, "dipole_e_Å": 0.08}, {"state": "the path's end", "is": "a minimum", "energy_eV": -0.43, "lengths_Å": {"Si71–F120": 1.59, "N122–H121": 1.02, "O65–H123": 1.01, "F120–H121": 4.32, "N122–H123": 1.76, "Si71–O65": 2.81}, "stiff_vibrations_per_cm": [1646, 1667, 2944, 3439, 3558, 3567], "bonded_neighbours_Å": {"O65": "H123 1.01, Si70 1.62", "Si71": "F119 1.58, F120 1.59, O77 1.59, O56 1.60", "F120": "Si71 1.59", "H121": "N122 1.02", "N122": "H124 1.01, H121 1.02, H125 1.02", "H123": "O65 1.01"}, "bader_charges_e": {"O65": -1.5, "Si71": 3.27, "F120": -0.85, "H121": 0.45, "N122": -1.28, "H123": 0.67}, "gap_eV": {"r²SCAN+rVV10": 6.13, "HSE06-D3(BJ)": 7.11}, "dipole_e_Å": 0.16}, {"state": "the surface after the step", "is": "a minimum", "lengths_Å": {"Si71–F120": 1.6, "O65–H123": 0.97, "Si71–O65": 2.72}, "stiff_vibrations_per_cm": [3645], "bonded_neighbours_Å": {"O65": "H123 0.97, Si70 1.63", "Si71": "F119 1.58, F120 1.60, O77 1.59, O56 1.61", "F120": "Si71 1.60", "H123": "O65 0.97"}, "bader_charges_e": {"O65": -1.47, "Si71": 3.28, "F120": -0.85, "H123": 0.66}, "gap_eV": {"r²SCAN+rVV10": 6.13, "HSE06-D3(BJ)": 7.25}, "band_edges_from_the_vacuum_eV": {"r²SCAN+rVV10": {"highest_filled": -8.3, "lowest_empty": -2.17}, "HSE06-D3(BJ)": {"highest_filled": -9.26, "lowest_empty": -2.01}}, "dipole_e_Å": -0.35}, {"state": "the leaving gas", "is": "a molecule of NH₃", "lengths_Å": {"N122–H121": 1.01}, "stiff_vibrations_per_cm": [1661, 1662, 3443, 3564, 3565], "bonded_neighbours_Å": {"H121": "N122 1.01", "N122": "H125 1.01, H124 1.01, H121 1.01"}, "bader_charges_e": {"H121": 0.39, "N122": -1.2}, "homo_lumo_gap_eV": {"r²SCAN+rVV10": 6.21, "HSE06-D3(BJ)": 6.76}}]}, "structures": {"about": "Positions in Å of the reacting groups and the atoms that hold them, with the vacuum along +z. The minima and saddles are r²SCAN+rVV10's. The slab is periodic in its plane, so two bonded atoms may be printed a cell apart.", "the path's start": "O56 4.67 10.95 12.50; O65 2.63 9.33 13.20; Si70 1.05 9.60 13.45; Si71 4.06 9.95 13.59; O77 5.06 8.76 13.96; F119 3.87 10.79 14.94; F120 6.28 11.52 16.61; H121 6.13 10.48 16.82; N122 6.03 9.11 16.98; H123 5.20 8.76 16.50; H124 6.84 8.67 16.54; H125 5.98 8.83 17.95", "saddle 1": "O56 4.75 11.00 12.59; O65 2.76 9.37 12.97; Si70 1.20 9.59 13.31; Si71 4.10 10.02 13.71; O77 4.96 8.69 14.04; F119 3.28 10.69 14.93; F120 5.55 10.84 15.08; H121 5.77 9.73 16.05; N122 6.11 8.85 16.58; H123 5.44 8.10 16.45; H124 7.01 8.58 16.12; H125 6.25 9.04 17.57", "saddle 2": "O56 4.50 10.86 12.45; O65 2.55 9.02 13.60; Si70 0.98 9.50 13.52; Si71 4.43 10.26 13.95; O77 5.06 8.78 14.10; F119 3.32 10.85 14.95; F120 5.58 11.13 14.71; H121 2.38 8.87 16.66; N122 2.89 8.21 16.07; H123 2.69 8.61 14.58; H124 3.85 8.18 16.39; H125 2.49 7.29 16.21", "the path's end": "O56 4.65 10.95 12.53; O65 2.34 8.82 13.64; Si70 0.84 9.44 13.62; Si71 4.65 10.37 14.02; O77 5.07 8.83 14.10; F119 3.37 10.80 14.83; F120 5.70 11.18 14.90; H121 2.41 9.13 16.78; N122 2.87 8.36 16.31; H123 2.59 8.60 14.59; H124 3.83 8.33 16.65; H125 2.41 7.50 16.62"}, "notes_on_the_results": {"doubts": ["The path's start lies 0.68 eV above the adsorbed complex. No path up to it was converged, so a higher saddle may lie there."]}, "run_times": ["search for the lowest product with the learned potential PET-MAD and D3(BJ), 2 runs (121 to 125 atoms): 681 to 834 s each on 16 vCPUs (AMD EPYC).", "search for the step's paths with the learned potential PET-MAD and D3(BJ) (125 atoms): 10,137 s on 16 vCPUs (AMD EPYC).", "starts for a second search with the learned potential PET-MAD and D3(BJ) (125 atoms): 434 s on 8 vCPUs (AMD EPYC).", "searches for saddles and their ends with a learned potential, and not DFT (125 atoms): 151 s on one shared H100.", "single points on a second search's paths with the learned potential PET-MAD and D3(BJ) (125 atoms): 285 s on 4 vCPUs (AMD EPYC).", "first guesses at the step's saddles with the learned potential PET-MAD and D3(BJ) (121 atoms): 606 s on 16 vCPUs (AMD EPYC).", "relaxations with a learned potential, and not DFT (121 atoms): 68 s on one shared H100.", "checks of the proposed structures with the learned potential PET-MAD and D3(BJ) (121 atoms): 19 s on 8 vCPUs (AMD EPYC).", "search for adsorbed complexes with the learned potential PET-MAD and D3(BJ), 2 runs (125 atoms): 1,041 to 1,288 s each on 16 vCPUs (AMD EPYC, Intel Xeon).", "single points of a molecule or a capped cluster in HSE06-D3(BJ), ωB97M-V, r²SCAN+rVV10, in a triple-zeta basis, in PySCF, 10 runs (2 to 17 atoms): 8 to 137 s each on 8 vCPUs (AMD EPYC, Intel Xeon).", "CCSD(T) of a molecule or a capped cluster in a triple-zeta basis, with MP2 in a quadruple-zeta one, in PySCF, 4 runs (2 to 11 atoms): 7 to 109 s each on 8 vCPUs (AMD EPYC, Intel Xeon).", "CCSD(T) of a molecule or a capped cluster in a triple-zeta basis, with MP2 in a quadruple-zeta one, in PySCF, 6 runs (13 to 17 atoms): 195 to 897 s each on 16 vCPUs (AMD EPYC, Intel Xeon)."]}